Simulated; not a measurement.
{"formula": "BaAu2Zn9", "space_group": "I4_1/amd", "property": "plasma frequency and Fermi velocity", "method": {"name": "r²SCAN", "program": "The DFT code and BoltzTraP2 26.3.1", "known_error": "In our tests on 28 metals, its plasma frequencies missed the measured ones by 13% in the median and were mostly too high, most of all in the magnets Fe and FeSn, at 1.7 and 2.6 times the measured."}, "notes": ["BoltzTraP2 interpolated the bands from 847 irreducible k-points. The sums over the Fermi surface are at 300 K, without spin–orbit coupling. The plasma frequency is Drude's, unscreened. All electrons are taken to have one mean free path λ, which isn't calculated. Correlations that make electrons heavier are left out."], "values": {"plasma_frequency_eV": 3.63, "rms_fermi_velocity_1e5_m_per_s": 5.31, "resistivity_times_mean_free_path_1e-16_ohm_m2": 22.6, "lowest_plasma_frequency_eV": 2.71, "highest_plasma_frequency_eV": 4.01, "resistivity_times_mean_free_path_along_best_axis_1e-16_ohm_m2": 19.6, "resistivity_times_mean_free_path_along_worst_axis_1e-16_ohm_m2": 32.8}, "structure": {"origin_choice": 2, "cell": {"a": 10.881, "c": 6.98}, "sites": [["Ba", "4a", 0, 0.75, 0.125], ["Au", "8d", 0, 0, 0.5], ["Zn", "4b", 0, 0.25, 0.375], ["Zn", "32i", 0.1247, 0.0404, 0.1824]], "relaxed_in": "r²SCAN", "starting_structure": "a calculated one from the Alexandria database"}, "ground_state": {"method": "r²SCAN", "program": "dft", "energy_above_hull_meV_per_atom": 23, "magnetic_order": "none"}, "notes_on_the_results": {"notes": ["The plasma frequency is 4.01 eV in the ab plane and 2.71 along c, with a root mean square of 3.63. On their own k-mesh, these sums have 0.31 states per eV and atom at the Fermi level.", "The resistivity times λ is 19.6 × 10⁻¹⁶ Ω m² in the ab plane and 32.8 along c, with a harmonic mean of 22.6."]}, "run_times": {"this_property": ["r²SCAN single point with band energies, 9 runs (24 atoms, 108 k-points): from 17 s (bands at 60 k-points) to 2.6 min (bands at 320 k-points) on 16 vCPUs, summing to 12 min.", "BoltzTraP2, band interpolation and Boltzmann transport, 5 runs (24 atoms, 9 bands): from 4 s (29 irreducible k-points) to 10 s (847 irreducible k-points) on 4 vCPUs (Intel Xeon), summing to 30 s.", "Together these used 3.2 vCPU-hours."]}}